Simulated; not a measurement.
{"material": "amorphous SiO₂/largely crystalline HfO₂ with an oxide layer of 50% Li and 50% Sr", "family": "dipole layers between amorphous silica and largely crystalline hafnia", "design": {"dopant": "Sr", "codopant": "Li", "share": 50}, "added_cations_1e14_per_cm2": {"Li": 3.63, "Sr": 3.63}, "method": "Learned potentials made this structure. NEP89 quenched the two films, and PET-MAD relaxed them, and then, with every mass set to 25 u, melted the middle of the stack at 5000 K, held it at 3200 K for 4.5 ps, cooled it to 1400 K in 9 ps and then to 100 K, and relaxed it. r²SCAN at 500 eV (PAW, Γ point, dipole correction) then relaxed it for up to 12 steps, towards 0.12 eV/Å. Atoms tagged 0 stayed where the potentials put them, and those tagged 2 moved as one body. The undoped stacks' and crystalline oxides' values were calculated beforehand in the DFT code, with the same PAW files. A threshold shift is the vacuum step of a blank, which is the same stack with a layer of HfO₂, less this stack's.", "check_against_measurements": "This method missed its check: for six elements, differences between mean shifts were 0.32 V off, where 0.25 was allowed and predicting no change gives 0.44. That supports a large change's direction, and not its size. The other quantities are unchecked. No measured shift was compared for Li. Measured with Sr alone, in other stacks: the most negative of five caps of unknown dose (Kirsch et al., Applied Physics Letters, 2008), whose shifts were 0.25 to 0.6 V in size (Sivasubramani et al., VLSI Symposium 2007).", "limits": "There is no silicon channel, gate metal or fixed charge, and the layer was put at the interface by hand. The potentials have no explicit long-range electrostatics. PET-MAD's energies favour large dipoles more than r²SCAN's do, so it probably exaggerates differences between layers. The slab's free faces can set its gap. The melt's height is fixed by an assumed volume for each oxide, which the added thickness mostly repeats.", "note": "This is one small glass. Its step scatters from glass to glass by 0.6 to 1.2 V, depending on the layer, so only the mean of many is a prediction. A state's shares are as the DFT code divides it among the atoms, and another division would give other shares.", "zero_of_the_shifts": "The blank only adds HfO₂ to HfO₂, which should shift nothing, yet its vacuum step lies 0.26 ± 0.05 V from that of the stack with no layer, for an unknown cause. So the zero of these shifts is unsure by about that much, and those from the blank were mostly more negative than the measured ones.", "threshold_shift_of_all_cells_V": {"mean": -0.884, "standard_error": 0.082, "cells": 128, "mean_from_the_stack_with_no_layer": -0.619}, "r2SCAN": {"vacuum_step_hafnia_less_silica_eV": 0.724, "slab_gap_eV": 3.333, "highest_filled_state_shares": {"Si": 0.0, "O": 0.94, "Hf": 0.05, "Li": 0.0, "Sr": 0.01}, "lowest_empty_state_shares": {"Si": 0.22, "O": 0.68, "Hf": 0.0, "Li": 0.04, "Sr": 0.05}, "threshold_shift_V": -2.33, "largest_force_left_eV_per_angstrom": 0.087, "dopants": {"Li": {"effective_coordination_number": 2.95, "oxygen_bond_angstrom": 1.92, "share_of_its_oxygens_on_Si": 0.58, "share_of_its_oxygens_on_Hf": 0.5}, "Sr": {"effective_coordination_number": 4.34, "oxygen_bond_angstrom": 2.471, "share_of_its_oxygens_on_Si": 0.56, "share_of_its_oxygens_on_Hf": 0.62}}, "Si_O_Si_bridges": 42, "oxygens_on_one_Si": 12, "O_O_bonds": 0}, "structure_from_the_learned_potentials": {"cell_angstrom": [10.5, 10.5, 29.0], "elements": "Si Si O O Si O O Si O Si Si Si O O O O Si Si O O O O Si O O O O O Si O Si O O O O O Si O Si O Si O O O O O O O O O Si O Si Si Si Si O Si O O O O O Si Si O O O O O O Si O Hf O Hf O O O O O O O O O Hf O Hf Hf O O O O O O Hf Hf O Hf Hf O O O O O O Hf Hf O Hf Hf Hf O O Hf O Hf O O Hf O Hf O O Hf Hf O Hf O O O O O O Hf O O O O Hf O Hf O O O O O Li O Sr Sr Sr Li Li O Li O Sr", "tags": "01100001000110100010110101011010010101101011100000010111000111101101010122212111112121121221121211112112222111212221222222221211222111221122111111111111111111", "positions_angstrom": [[4.136, 7.156, 6.668], [8.181, 0.672, 10.638], [8.428, 2.144, 11.247], [8.192, 3.64, 8.986], [0.783, 10.255, 6.32], [3.46, 0.611, 9.352], [5.888, 6.121, 8.886], [4.125, 6.416, 11.97], [10.328, 5.417, 8.264], [1.398, 2.364, 6.813], [1.23, 7.497, 6.239], [6.606, 7.396, 13.66], [8.918, 9.897, 11.392], [1.045, 3.868, 6.389], [2.426, 3.17, 10.083], [9.166, 0.664, 9.185], [3.33, 0.616, 7.744], [4.938, 7.411, 9.283], [6.098, 8.846, 14.093], [4.761, 0.127, 7.205], [5.874, 1.44, 13.158], [6.302, 4.163, 16.112], [5.347, 4.935, 7.864], [3.914, 0.353, 11.752], [4.253, 4.158, 8.773], [7.872, 7.603, 12.483], [7.31, 9.97, 7.42], [1.313, 6.606, 10.284], [9.134, 8.712, 12.541], [4.71, 5.647, 6.548], [8.852, 3.558, 10.475], [0.608, 2.029, 8.194], [0.932, 1.259, 5.684], [1.28, 0.969, 10.635], [3.703, 7.352, 8.226], [3.979, 4.932, 11.358], [5.804, 9.42, 7.489], [4.955, 2.589, 10.851], [7.54, 5.217, 15.949], [8.168, 1.87, 7.039], [1.068, 2.366, 9.78], [9.794, 10.191, 6.916], [3.284, 0.823, 15.25], [6.564, 0.491, 10.725], [2.654, 6.964, 12.451], [0.265, 6.257, 5.795], [1.03, 7.616, 7.868], [5.348, 8.243, 6.421], [2.071, 10.156, 7.338], [5.714, 8.797, 8.992], [7.937, 3.423, 7.412], [10.459, 3.333, 10.39], [8.584, 0.428, 7.663], [2.698, 0.115, 10.707], [3.93, 3.697, 10.288], [1.541, 7.675, 11.486], [6.418, 3.913, 7.236], [10.377, 4.962, 6.702], [2.784, 7.264, 5.811], [4.575, 7.45, 10.821], [0.093, 7.899, 12.276], [8.533, 4.855, 11.314], [8.946, 4.491, 15.584], [0.256, 6.779, 9.033], [5.35, 1.223, 11.68], [5.272, 6.51, 13.119], [2.973, 2.084, 7.115], [9.503, 7.586, 9.6], [0.846, 8.879, 5.468], [7.354, 6.304, 14.641], [8.918, 4.305, 6.457], [1.98, 1.502, 15.925], [3.524, 0.398, 23.468], [10.144, 7.396, 22.004], [6.01, 2.146, 21.704], [8.856, 5.676, 19.292], [6.008, 5.645, 21.711], [4.567, 2.234, 17.829], [5.847, 0.416, 16.032], [4.635, 0.391, 19.852], [4.788, 7.66, 19.803], [2.072, 9.104, 10.895], [0.759, 9.144, 21.712], [10.112, 9.12, 17.865], [0.757, 5.647, 21.717], [4.442, 9.341, 15.579], [2.313, 5.107, 17.351], [2.231, 2.147, 23.096], [5.705, 0.451, 18.036], [8.773, 3.895, 23.473], [8.734, 2.151, 21.508], [7.529, 6.074, 17.342], [9.546, 0.413, 19.778], [3.487, 2.153, 21.512], [7.485, 4.14, 19.243], [10.144, 3.896, 22.001], [3.16, 2.124, 19.356], [2.293, 7.361, 19.107], [0.579, 4.568, 16.456], [8.732, 2.419, 19.394], [6.009, 9.145, 21.709], [0.793, 0.336, 16.033], [9.887, 3.972, 19.953], [3.485, 9.144, 21.515], [3.522, 3.895, 23.47], [8.731, 5.645, 21.516], [2.23, 5.645, 23.101], [3.246, 9.076, 19.442], [7.057, 1.865, 18.395], [8.731, 8.952, 19.386], [2.23, 9.144, 23.099], [0.448, 0.514, 18.088], [8.773, 0.398, 23.463], [8.771, 7.396, 23.474], [7.479, 9.144, 23.097], [2.122, 3.754, 19.606], [10.147, 0.396, 21.996], [6.332, 3.894, 23.522], [3.482, 5.645, 21.514], [7.481, 2.147, 23.093], [3.522, 7.395, 23.469], [4.897, 0.396, 21.998], [6.334, 0.398, 23.522], [1.082, 3.894, 23.528], [3.106, 5.426, 19.222], [7.479, 5.644, 23.099], [7.541, 7.255, 19.549], [5.857, 3.758, 18.148], [1.084, 0.397, 23.522], [1.081, 7.398, 23.532], [6.331, 7.396, 23.525], [4.077, 9.577, 17.643], [1.94, 0.198, 19.496], [0.842, 5.884, 15.053], [4.893, 3.895, 21.997], [8.733, 9.142, 21.514], [4.65, 3.803, 19.851], [10.18, 5.752, 17.825], [0.759, 2.148, 21.709], [4.894, 7.394, 21.998], [5.33, 7.69, 16.341], [6.017, 7.359, 18.197], [9.975, 7.406, 19.941], [9.895, 2.182, 17.822], [1.43, 2.937, 15.397], [9.24, 9.312, 13.992], [2.105, 1.731, 17.569], [8.157, 6.481, 10.391], [4.854, 5.599, 18.062], [0.578, 8.459, 15.501], [7.619, 0.51, 14.568], [3.645, 6.033, 15.629], [0.583, 7.295, 18.5], [4.856, 1.726, 14.858], [6.989, 9.372, 18.324], [10.035, 9.38, 9.692], [2.9, 8.299, 15.104], [9.592, 5.412, 13.435]]}, "structure_after_r2SCAN": {"cell_angstrom": [10.5, 10.5, 29.0], "elements": "Si Si O O Si O O Si O Si Si Si O O O O Si Si O O O O Si O O O O O Si O Si O O O O O Si O Si O Si O O O O O O O O O Si O Si Si Si Si O Si O O O O O Si Si O O O O O O Si O Hf O Hf O O O O O O O O O Hf O Hf Hf O O O O O O Hf Hf O Hf Hf O O O O O O Hf Hf O Hf Hf Hf O O Hf O Hf O O Hf O Hf O O Hf Hf O Hf O O O O O O Hf O O O O Hf O Hf O O O O O Li O Sr Sr Sr Li Li O Li O Sr", "tags": "01100001000110100010110101011010010101101011100000010111000111101101010122212111112121121221121211112112222111212221222222221211222111221122111111111111111111", "positions_angstrom": [[4.136, 7.156, 6.668], [8.177, 0.7, 10.628], [8.406, 2.173, 11.234], [8.192, 3.64, 8.986], [0.783, 10.255, 6.32], [3.46, 0.611, 9.352], [5.888, 6.121, 8.886], [4.107, 6.428, 11.956], [10.328, 5.417, 8.264], [1.398, 2.364, 6.813], [1.23, 7.497, 6.239], [6.584, 7.522, 13.546], [8.939, 9.95, 11.38], [1.045, 3.868, 6.389], [2.415, 3.19, 10.072], [9.166, 0.664, 9.185], [3.33, 0.616, 7.744], [4.938, 7.411, 9.283], [6.066, 8.993, 13.866], [4.761, 0.127, 7.205], [5.92, 1.516, 13.088], [6.19, 4.462, 15.962], [5.347, 4.935, 7.864], [3.936, 0.357, 11.74], [4.253, 4.158, 8.773], [7.835, 7.669, 12.327], [7.31, 9.97, 7.42], [1.315, 6.607, 10.274], [9.113, 8.732, 12.498], [4.71, 5.647, 6.548], [8.848, 3.582, 10.474], [0.608, 2.029, 8.194], [0.932, 1.259, 5.684], [1.294, 0.973, 10.634], [3.703, 7.352, 8.226], [3.98, 4.937, 11.355], [5.804, 9.42, 7.489], [4.946, 2.588, 10.802], [7.491, 5.438, 15.842], [8.168, 1.87, 7.039], [1.066, 2.369, 9.79], [9.794, 10.191, 6.916], [3.191, 1.031, 15.041], [6.563, 0.505, 10.668], [2.634, 6.951, 12.441], [0.265, 6.257, 5.795], [1.03, 7.616, 7.868], [5.348, 8.243, 6.421], [2.071, 10.156, 7.338], [5.714, 8.797, 8.992], [7.937, 3.423, 7.412], [10.448, 3.326, 10.385], [8.584, 0.428, 7.663], [2.708, 0.112, 10.715], [3.92, 3.705, 10.286], [1.533, 7.682, 11.48], [6.418, 3.913, 7.236], [10.377, 4.962, 6.702], [2.784, 7.264, 5.811], [4.538, 7.461, 10.802], [0.075, 7.933, 12.222], [8.545, 4.896, 11.282], [8.868, 4.641, 15.54], [0.256, 6.779, 9.033], [5.364, 1.238, 11.642], [5.267, 6.561, 13.08], [2.973, 2.084, 7.115], [9.514, 7.61, 9.584], [0.846, 8.879, 5.468], [7.396, 6.494, 14.522], [8.918, 4.305, 6.457], [1.88, 1.709, 15.708], [3.427, 0.679, 23.283], [10.047, 7.676, 21.819], [5.913, 2.427, 21.519], [8.779, 5.952, 19.115], [5.91, 5.926, 21.526], [4.486, 2.489, 17.638], [5.763, 0.602, 15.852], [4.544, 0.657, 19.653], [4.706, 7.946, 19.631], [2.085, 9.102, 10.878], [0.661, 9.425, 21.527], [10.028, 9.385, 17.704], [0.659, 5.927, 21.533], [4.376, 9.524, 15.407], [2.285, 5.268, 17.206], [2.134, 2.428, 22.911], [5.618, 0.715, 17.86], [8.675, 4.176, 23.288], [8.636, 2.432, 21.324], [7.486, 6.346, 17.196], [9.464, 0.699, 19.576], [3.389, 2.434, 21.327], [7.397, 4.405, 19.061], [10.046, 4.177, 21.816], [3.067, 2.379, 19.168], [2.223, 7.618, 18.894], [0.534, 4.722, 16.405], [8.648, 2.696, 19.208], [5.911, 9.426, 21.524], [0.698, 0.54, 15.855], [9.792, 4.248, 19.761], [3.387, 9.425, 21.331], [3.425, 4.176, 23.286], [8.633, 5.926, 21.331], [2.133, 5.925, 22.916], [3.162, 9.331, 19.266], [6.988, 2.129, 18.174], [8.639, 9.23, 19.219], [2.132, 9.425, 22.914], [0.363, 0.784, 17.906], [8.675, 0.679, 23.278], [8.674, 7.676, 23.289], [7.382, 9.425, 22.912], [2.03, 4.003, 19.445], [10.05, 0.677, 21.811], [6.234, 4.175, 23.337], [3.384, 5.926, 21.329], [7.384, 2.428, 22.908], [3.424, 7.676, 23.284], [4.799, 0.677, 21.813], [6.236, 0.678, 23.337], [0.984, 4.175, 23.343], [3.037, 5.671, 19.083], [7.382, 5.925, 22.914], [7.444, 7.53, 19.382], [5.767, 4.013, 17.989], [0.986, 0.678, 23.337], [0.984, 7.679, 23.347], [6.234, 7.677, 23.34], [4.029, 9.767, 17.458], [1.861, 0.464, 19.294], [0.793, 6.018, 14.977], [4.796, 4.176, 21.812], [8.636, 9.423, 21.329], [4.55, 4.074, 19.66], [10.151, 6.027, 17.669], [0.662, 2.428, 21.524], [4.796, 7.674, 21.813], [5.319, 7.9, 16.124], [5.942, 7.638, 18.04], [9.876, 7.684, 19.758], [9.855, 2.497, 17.644], [1.299, 3.126, 15.155], [9.18, 9.289, 13.961], [2.022, 1.989, 17.347], [8.188, 6.584, 10.524], [4.783, 5.883, 17.914], [0.522, 8.56, 15.478], [7.637, 0.572, 14.538], [3.615, 6.207, 15.518], [0.493, 7.579, 18.371], [4.824, 1.873, 14.733], [6.916, 9.648, 18.142], [10.039, 9.403, 9.754], [2.837, 8.47, 14.947], [9.62, 5.42, 13.417]]}, "run_times": ["melt and quench of 2 cells with the learned potential PET-MAD, 64 runs (158 atoms): 2,682 to 5,552 s each on 4 vCPUs (AMD EPYC, Intel Xeon).", "r²SCAN relaxation, 128 runs (158 atoms): 75 to 1,528 s each on 16 vCPUs (AMD EPYC, Intel Xeon).", "HSE06 single point, 4 runs (158 atoms): 374 to 922 s each on 16 vCPUs (AMD EPYC, Intel Xeon)."]}